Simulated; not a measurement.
{"formula": "SnSe", "space_group": "Pnma", "property": "point defect", "of": {"defect": "Li on Sn's site"}, "method": {"name": "r²SCAN+rVV10 supercell at one k-point, searched from several starting structures in PBEsol, corrected for its size, and set against HSE06's band edges, with the energies of the states that are stable or nearly so from a larger supercell of 96 atoms", "program": "VASP 6.6.1, with our DFT code for the band edges and the permittivity, and pydefect 0.10.1 for the correction", "known_error": "Twenty-four acceptors' levels were 0.26 eV from measured ones on average, and mostly too deep; formation energies were 0.5 eV off for Schottky and Frenkel pairs, nearly all in halides, and a like calculation of neutral oxygen vacancies was 0.8 eV off; those tests had no larger supercell, with which 21 acceptors' error fell from 0.22 to 0.16 eV."}, "notes": ["Charges from +1 to −1 were calculated, in a supercell of 48 atoms whose images lie 10.0 Å apart. There, at one mean-value k-point, away from Γ, VASP relaxed ten defect structures with PBEsol, and then, with r²SCAN+rVV10, the best at each charge that the defect held. A relaxation stops, often at its first step in the second functional, once it is predicted to gain under 4 meV more in the first or 8 meV in the second, and that gain is counted. One that runs out of steps may have up to 50 meV left. The size correction (after Kumagai and Oba) uses a static permittivity of 26 to 37 by axis.", "Only the nearest neighbours are listed, so longer bonds may be left out."], "caution": "The crystal's structure or ground state is in some doubt; see the notes after the results.", "structure": {"cell": {"a": 11.528, "b": 4.121, "c": 4.577}, "sites": [["Sn", "4c", 0.1179, 0.25, 0.1162], ["Se", "4c", 0.3536, 0.25, 0.0145]], "relaxed_in": "r²SCAN+rVV10", "starting_structure": "a calculated one from the Materials Project"}, "values": {"host_band_gap_eV": 1.04, "stable_charges": [0, -1], "transition_levels": [{"charges": "0/-1", "above_valence_band_eV": 0.01, "below_conduction_band_eV": 1.04, "kind": "shallow acceptor"}], "formation_energy_with_fermi_level_at_valence_band_top_eV": {"+1": 1.43, "0": 0.82, "-1": 0.82}, "formation_energy_with_fermi_level_in_mid_gap_eV": 0.3, "growth_for_these_energies": {"favours_the_defect": "most", "chemical_potentials_from_elements_at_0_K_eV": {"Li": -1.91, "Sn": -0.5}, "in_equilibrium_with": ["solid Li₂SnSe₃ from the Materials Project"]}}, "ground_state": {"method": "r²SCAN+rVV10", "program": "our DFT code", "energy_above_hull_meV_per_atom": 0, "magnetic_order": "none"}, "notes_on_the_results": {"notes": ["Aligned by the mean electrostatic potential, HSE06's valence-band top lies 0.12 eV below r²SCAN+rVV10's, and its conduction-band bottom 0.06 eV above r²SCAN+rVV10's, whose gap is 0.87 eV with the supercell's settings. These values leave out spin–orbit coupling, which narrows the ground state's gap by 0.03 eV. Unless it is said below, a deep level stays put while those edges move, so its depth changes by that edge's shift.", "With r²SCAN+rVV10, VASP also relaxed the states that are stable or nearly so in a larger supercell, of 96 atoms whose images lie 14.7 Å apart, and corrected them likewise. That changed their energies by 0.00 eV at −1. The results include those changes, while the structures and any other state's energy are the first cell's. Counting from the valence-band top, the first cell alone gave (0/−1) shallow, under 0.01 eV from the valence-band top by a hydrogen-like model.", "The level (0/−1) is shallow: no deeper state of its hole was found by a search that began in PBEsol, and a hydrogen-like model with a calculated band mass of 0.38 free-electron masses binds it by under 0.01 eV. No positive state was found to be stable in the gap (though the crossing (+1/−1) lies only 0.30 eV inside the valence band).", "At a charge of −1, it has 3 Se at 2.53 to 2.56 Å, where Sn had 3 Se at 2.77 Å, and lies 0.5 Å off the site.", "At a charge of +1 it or the atoms near it can rearrange, but the best such structure that was found misses being stable by 0.61 eV where it comes nearest: it has 4 Se at 2.53 to 2.73 Å, where Sn had 3 Se at 2.77 Å, and lies 0.8 Å off the site, and one Se atom has moved 1.2 Å towards the defect's site.", "With the Fermi level less than 0.22 eV below the conduction-band bottom its energy is below zero, so it would form until it had pushed the Fermi level back.", "The remaining notes are on the crystal's structure and ground state.", "At its size, the gap in r²SCAN+rVV10 is typically 20 to 40% too narrow, by our tests, and can be under half the real one."]}, "run_times": {"this_property": ["Our DFT code, r²SCAN single point, 2 runs (8 atoms): 13 s (192 k-points) and 19 s (48 k-points) on 4 vCPUs.", "Our DFT code, r²SCAN single point with band energies, 4 runs (8 atoms): from 7 s (96 k-points, bands at 4 k-points) to 11 s (48 k-points, bands at 50 k-points) on 4 vCPUs, summing to 35 s.", "Our DFT code, HSE06 single point with band energies (8 atoms, 72 k-points, bands at 7 k-points): 93 s on 16 vCPUs (AMD EPYC).", "Our DFT code, r²SCAN DFPT Γ-point phonons, permittivity and Born charges with their ground state (8 atoms, 100 k-points, 440-point k-mesh for the density and further k-points of its own for the field's response): 1.7 min on 16 vCPUs (AMD EPYC).", "pydefect, finite-size charge corrections, 10 runs: 2 to 3 s each on 4 vCPUs, summing to 23 s.", "Its runs, timed or not, include those on the perfect crystal, and any on an element, but not those behind its hull of competing phases."]}}